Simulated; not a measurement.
{"formula": "La4Ir3", "space_group": "C2/m", "property": "electric field gradients and quadrupole couplings", "method": {"name": "r²SCAN", "program": "dft", "known_error": "These runs use's own PAW data, which differ from the ground state's."}, "notes": ["The gradients are for atoms at rest. Vzz is the tensor's principal value of largest size. A coupling is the size of eQVzz/h, for the isotope's tabulated quadrupole moment Q (Stone, IAEA, INDC(NDS)-0833, 2021). A site's number counts its element's sites in the structure's order.", "Spin–orbit coupling is left out, which can move the gradients at and beside Ir. In our tests it moved some heavy elements' by next to nothing, and Bi's in Bi₂Se₃ by over half."], "caution": "Some of these results are doubtful; see the notes after them.", "values": {"sites": {"La1": {"Vzz_1e21_V_per_m2": 11.1, "asymmetry": 0.07, "isotope": "139La", "quadrupole_coupling_size_MHz": 55.0, "highest_NQR_line_MHz": 11.8}, "La2": {"Vzz_1e21_V_per_m2": 9.98, "asymmetry": 0.19, "isotope": "139La", "quadrupole_coupling_size_MHz": 49.7, "highest_NQR_line_MHz": 10.6}, "Ir1": {"Vzz_1e21_V_per_m2": -27.5, "asymmetry": 0.37, "Vzz_axis": "towards a neighbouring Ir", "isotope": "191Ir", "quadrupole_coupling_size_MHz": 543, "highest_NQR_line_MHz": 277}, "Ir2": {"Vzz_1e21_V_per_m2": -27.8, "asymmetry": 0.1, "Vzz_axis": "towards a neighbouring Ir", "isotope": "191Ir", "quadrupole_coupling_size_MHz": 549, "highest_NQR_line_MHz": 275}}}, "structure": {"cell": {"a": 14.397, "b": 4.393, "c": 7.401, "beta": 120.89}, "sites": [["La", "4i", 0.1365, 0, 0.8001], ["La", "4i", 0.3768, 0, 0.7069], ["Ir", "2a", 0, 0, 0], ["Ir", "4i", 0.2407, 0, 0.2404]], "relaxed_in": "r²SCAN", "starting_structure": "a calculated one from the Alexandria database"}, "ground_state": {"method": "r²SCAN", "program": "dft", "energy_above_hull_meV_per_atom": 19, "magnetic_order": "none"}, "notes_on_the_results": {"notes": ["By Löwdin's projections in the DFT code, Ir1's d orbitals hold 8.15 electrons, and dxy + dx²−y² − (dxz + dyz)/2 − dz² is +0.09, with z along the axis of Vzz; Ir2's d orbitals hold 8.14 electrons, and dxy + dx²−y² − (dxz + dyz)/2 − dz² is +0.05, with z along the axis of Vzz. These counts move charge from anions to cations, so they compare only between sites with like neighbours, and to about 0.03 electron. A positive imbalance makes Vzz more positive, but uneven p orbitals, which aren't counted, often outweigh it.", "The gradient at Ir1 and Ir2 is less sure than the known error says.", "At La1 and La2, a coarser mesh of k-points may change the gradient by up to a quarter, or by 0.04 × 10²¹ V/m² where it is small.", "The remaining notes are on the crystal's structure and ground state.", "The crystal lies 19 meV per atom above another structure of this formula, one built by analogy with a form of La₄Rh₃, in space group I-43d."]}, "run_times": {"this_property": ["r²SCAN single point with electric field gradients (7 atoms, 2,304 k-points): 3.9 min on 16 vCPUs (Intel Xeon).", "r²SCAN single point with electric field gradients on a coarser k-mesh as a check (7 atoms, 960 k-points): 2.1 min on 4 vCPUs (Intel Xeon).", "r²SCAN single point (7 atoms, 480 k-points): 20 s on 16 vCPUs (Intel Xeon).", "Together these used 75 vCPU-minutes."]}}